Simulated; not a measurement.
{"formula": "InIr3Te5", "space_group": "P2/m", "property": "Mössbauer parameters", "of": {"nucleus": "193Ir"}, "method": {"name": "r²SCAN", "program": "dft", "known_error": "These runs use's own PAW data, which differ from the ground state's."}, "notes": ["Spin–orbit coupling is left out, which can move the gradients at and beside In, Ir and Te. In our tests it moved some heavy elements' by next to nothing, and Bi's in Bi₂Se₃ by over half.", "Where the asymmetry is near 1, the signs and Vzz's axis say little."], "values": {"sites": {"Ir1": {"isomer_shift_mm_per_s": -0.83, "quadrupole_splitting_mm_per_s": -1.15, "Vzz_1e21_V_per_m2": -6.63, "asymmetry": 0.9, "Vzz_axis": "along b"}, "Ir2": {"isomer_shift_mm_per_s": -0.77, "quadrupole_splitting_mm_per_s": -1.87, "Vzz_1e21_V_per_m2": -11.2, "asymmetry": 0.72, "Vzz_axis": "along b"}, "Ir3": {"isomer_shift_mm_per_s": -0.71, "quadrupole_splitting_mm_per_s": -1.96, "Vzz_1e21_V_per_m2": -12.2, "asymmetry": 0.5, "Vzz_axis": "along its bonds to In and Te"}, "Ir4": {"isomer_shift_mm_per_s": -0.62, "quadrupole_splitting_mm_per_s": 1.17, "Vzz_1e21_V_per_m2": 7.25, "asymmetry": 0.54, "Vzz_axis": "towards a neighbouring Te"}}, "mean_isomer_shift_mm_per_s": -0.71}, "structure": {"cell": {"a": 6.47, "b": 4.041, "c": 16.26, "beta": 91.75}, "sites": [["In", "2m", 0.3512, 0, 0.2564], ["Ir", "1a", 0, 0, 0], ["Ir", "1h", 0.5, 0.5, 0.5], ["Ir", "2m", 0.013, 0, 0.6624], ["Ir", "2n", 0.493, 0.5, 0.8413], ["Te", "2m", 0.364, 0, 0.9283], ["Te", "2m", 0.3847, 0, 0.5952], ["Te", "2n", 0.1318, 0.5, 0.4254], ["Te", "2n", 0.135, 0.5, 0.0966], ["Te", "2n", 0.1447, 0.5, 0.7562]], "relaxed_in": "r²SCAN", "starting_structure": "a guess, made by putting other elements into another crystal's structure, and relaxing or resizing it with learned potentials"}, "ground_state": {"method": "r²SCAN", "program": "dft", "energy_above_hull_meV_per_atom": 0, "magnetic_order": "none"}, "notes_on_the_results": {"notes": ["The parameters are for atoms at rest. Velocities are for the γ ray of 73 keV. The splitting has the sign of eQVzz, for the ground level's tabulated quadrupole moment Q of +751 mb (Stone, IAEA, INDC(NDS)-0833, 2021). A site's number counts its element's sites in the structure's order.", "By Löwdin's projections in the DFT code, Ir2's d orbitals hold 8.15 electrons, and dxy + dx²−y² − (dxz + dyz)/2 − dz² is −0.02, with z along the axis of Vzz; Ir3's d orbitals hold 8.17 electrons, and dxy + dx²−y² − (dxz + dyz)/2 − dz² is −0.13, with z along the axis of Vzz; Ir4's d orbitals hold 8.23 electrons, and dxy + dx²−y² − (dxz + dyz)/2 − dz² is +0.16, with z along the axis of Vzz. These counts move charge from anions to cations, so they compare only between sites with like neighbours, and to about 0.03 electron. A positive imbalance makes Vzz more positive, but uneven p orbitals, which aren't counted, often outweigh it.", "The isomer shift is against Ir metal, from the density at the nucleus by a straight line that is fitted to the measured shifts of 7 sites. So few sites make the known error itself unsure, and five of them are complex ions, which we calculated in salts of our own choice."]}, "run_times": {"this_property": ["r²SCAN single point with electric field gradients (18 atoms, 440 k-points): 94 s on 16 vCPUs (Intel Xeon).", "r²SCAN single point with electric field gradients on a coarser k-mesh as a check (18 atoms, 216 k-points): 2.5 min on 4 vCPUs (Intel Xeon).", "r²SCAN single point (18 atoms, 216 k-points): 62 s on 16 vCPUs (Intel Xeon).", "Together these used 52 vCPU-minutes."]}}